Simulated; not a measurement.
{"formula": "Sc3Pd2Al3Si", "space_group": "P-62m", "property": "Bader charges", "method": {"name": "r²SCAN, with Bader's analysis of the density", "program": "our DFT code", "known_error": "In our tests on over 100 crystals, our DFT code's and VASP's mean charges of an element differed by 0.01 e in the median, and by about 0.3 e at most, in perchlorates, where our DFT code's match a calculation with all the electrons."}, "notes": ["A Bader charge is not an oxidation state: in a salt it's usually smaller, and in an alloy it also counts how the atoms share the space.", "Our own script averages the atoms' charges, and gives any maximum of the density on a bond between two like atoms of a non-metal or metalloid to those atoms.", "Electrons between the atoms, as in an electride, count as an atom's unless the density has a maximum there."], "values": {"mean_charges_e": {"Sc": 1.56, "Pd": -2.34, "Al": 0.95, "Si": -2.85}, "mean_basin_volumes_Å3": {"Sc": 11.2, "Pd": 28.5, "Al": 12.6, "Si": 29.2}}, "structure": {"cell": {"a": 7.105, "c": 3.606}, "sites": [["Sc", "3f", 0.3954, 0, 0], ["Pd", "2d", "1/3", "2/3", 0.5], ["Al", "3g", 0.7378, 0, 0.5], ["Si", "1a", 0, 0, 0]], "relaxed_in": "r²SCAN", "starting_structure": "a calculated one from the Open Quantum Materials Database"}, "ground_state": {"method": "r²SCAN", "program": "our DFT code", "energy_above_hull_meV_per_atom": 112, "magnetic_order": "none"}, "run_times": {"this_property": ["Our DFT code, r²SCAN single point with Bader charges (9 atoms, 686 k-points): 40 s on 4 vCPUs (Intel Xeon)."]}}